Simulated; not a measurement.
{"formula": "CuAu5Ga2", "space_group": "Pbam", "property": "plasma frequency and Fermi velocity", "method": {"name": "r²SCAN", "program": "The DFT code and BoltzTraP2 26.3.1", "known_error": "In our tests on 28 metals, its plasma frequencies missed the measured ones by 13% in the median and were mostly too high, most of all in the magnets Fe and FeSn, at 1.7 and 2.6 times the measured."}, "notes": ["BoltzTraP2 interpolated the bands from 2352 irreducible k-points. The sums over the Fermi surface are at 300 K, without spin–orbit coupling. The plasma frequency is Drude's, unscreened. All electrons are taken to have one mean free path λ, which isn't calculated. Correlations that make electrons heavier are left out."], "structure": {"cell": {"a": 5.631, "b": 10.333, "c": 4.647}, "sites": [["Cu", "2a", 0, 0, 0], ["Au", "2c", 0, 0.5, 0], ["Au", "4g", 0.2053, 0.2481, 0], ["Au", "4h", 0.197, 0.0897, 0.5], ["Ga", "4h", 0.1764, 0.352, 0.5]], "relaxed_in": "r²SCAN", "starting_structure": "a calculated one from the Alexandria database"}, "values": {"plasma_frequency_eV": 5.88, "rms_fermi_velocity_1e5_m_per_s": 9.23, "resistivity_times_mean_free_path_1e-16_ohm_m2": 14.4, "lowest_plasma_frequency_eV": 4.67, "highest_plasma_frequency_eV": 7.74, "resistivity_times_mean_free_path_along_best_axis_1e-16_ohm_m2": 9.21, "resistivity_times_mean_free_path_along_worst_axis_1e-16_ohm_m2": 20.9}, "ground_state": {"method": "r²SCAN", "program": "dft", "energy_above_hull_meV_per_atom": 61, "magnetic_order": "none"}, "notes_on_the_results": {"notes": ["The plasma frequency is 7.74 eV along c, 4.69 along a and 4.67 along b, with a root mean square of 5.88. On their own k-mesh, these sums have 0.26 states per eV and atom at the Fermi level.", "The resistivity times λ is 9.21 × 10⁻¹⁶ Ω m² along c, 19.1 along a and 20.9 along b, with a harmonic mean of 14.4."]}, "run_times": {"this_property": ["r²SCAN single point with band energies, 13 runs (16 atoms, 168 k-points): from 13 s (bands at 60 k-points) to 94 s (bands at 320 k-points) on 16 vCPUs (Intel Xeon), summing to 9.8 min.", "BoltzTraP2, band interpolation and Boltzmann transport, 5 runs (16 atoms): from 6 s (8 bands, 60 irreducible k-points) to 32 s (9 bands, 2,352 irreducible k-points) on 4 vCPUs (AMD EPYC), summing to 67 s.", "Together these used 2.7 vCPU-hours."]}}